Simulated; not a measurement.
{"formula": "Ti4Ta4Nb3", "space_group": "C2/m", "property": "plasma frequency and Fermi velocity", "method": {"name": "r²SCAN", "program": "The DFT code and BoltzTraP2 26.3.1", "known_error": "In our tests on 28 metals, its plasma frequencies missed the measured ones by 13% in the median and were mostly too high, most of all in the magnets Fe and FeSn, at 1.7 and 2.6 times the measured."}, "notes": ["These are the figures of the magnetic order that is given, and can change much with that order."], "caution": "Some of these results are doubtful; see the notes after them.", "values": {"plasma_frequency_eV": null, "rms_fermi_velocity_1e5_m_per_s": null, "resistivity_times_mean_free_path_1e-16_ohm_m2": null}, "structure": {"cell": {"a": 29.372, "b": 4.644, "c": 2.864, "beta": 93.01}, "sites": [["Ti", "4i", 0.182, 0, 0.4377], ["Ti", "4i", 0.4537, 0, 0.655], ["Ta", "4i", 0.0902, 0, 0.765], ["Ta", "4i", 0.2732, 0, 0.1605], ["Nb", "2a", 0, 0, 0], ["Nb", "4i", 0.3639, 0, 0.9155]], "relaxed_in": "r²SCAN", "starting_structure": "a calculated one from the Alexandria database"}, "ground_state": {"method": "r²SCAN", "program": "dft", "energy_above_hull_meV_per_atom": 43, "magnetic_order": "antiferromagnetic"}, "notes_on_the_results": {"notes": ["The sums over the Fermi surface are at 300 K, without spin–orbit coupling. The plasma frequency is Drude's, unscreened. All electrons are taken to have one mean free path λ, which isn't calculated. Correlations that make electrons heavier are left out. The figures below failed a check, so they are only a guide, and aren't given as values.", "The plasma frequency is 3.95 eV normal to the ab plane, 3.62 along b and 3.18 along a, with a root mean square of 3.60. The root-mean-square velocity is 2.65 × 10⁵ m/s. On their own k-mesh, these sums have 1.25 states per eV and atom at the Fermi level.", "The resistivity times λ is 9.62 × 10⁻¹⁶ Ω m² normal to the ab plane, 10.9 along b and 14.0 along a, with a harmonic mean of 11.2.", "These figures aren't quite converged: between the two densest k-meshes that were used, the lowest, the middle and the highest plasma frequency differ by 0.09, 0.15 and 0.23 eV, and their root mean square by 5%.", "These figures fail our check of the slopes at some points, where the interpolated ones are about 8% too shallow.", "The remaining notes are on the crystal's structure and ground state.", "DFT often gives a metal weak moments that the real one lacks, so this one's may not be real."]}, "run_times": {"this_property": ["r²SCAN single point with band energies, 48 runs (22 atoms, 288 k-points, spin-polarised): from 93 s (bands at 61 k-points) to 4.2 min (bands at 320 k-points) on 16 vCPUs (AMD EPYC), summing to 2.7 h.", "BoltzTraP2, band interpolation and Boltzmann transport, 4 runs (22 atoms): from 4 s (42 bands, 61 irreducible k-points) to 16 s (44 bands, 1,133 irreducible k-points) on 4 vCPUs (AMD EPYC), summing to 30 s.", "BoltzTraP2, band interpolation and Boltzmann transport, 2 runs (22 atoms, 44 bands): 44 s (3,201 irreducible k-points) and 4.4 min (8,982 irreducible k-points) on 32 vCPUs (AMD EPYC).", "Together these used 46 vCPU-hours."]}}